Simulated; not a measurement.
{"formula": "Ag3Zn4Ga2", "space_group": "P3m1", "property": "relaxed structure and formation energy", "method": {"name": "r²SCAN", "program": "dft", "known_error": "On alloys and other crystals with few anions or none in our tests, it missed measured formation enthalpies by 0.05 eV per atom and volumes by 1.5% on average. Its competing phases and elements may have used any of our builds. Put on one zero, their energies agreed within 0.13 meV per atom in nine of ten, but about one magnetic run in fifty ended in another state."}, "notes": ["A learned potential took the relaxation's first steps, and DFT finished it. No distortion of lower symmetry was looked for, except any that an order of spins or orbitals brings, so the crystal may be unstable against one.", "The hull is built from a list of measured and predicted phases of these elements, in the same method. Most of those were relaxed by a learned potential and then loosely by DFT, which in a few left the potential's cell as it was.", "In our tests the cohesive energies of 22 transition metals missed by 0.4 eV per atom on average, and a compound carries its elements' errors in proportion.", "The states at the Fermi level are averaged over about 0.1 eV.", "A label such as Ag1 counts that element's sites, in the structure's order.", "The formation energy is relative to fcc Ag, hcp Zn and α-Ga.", "Our list of phases has no other structure of this formula, so none was compared."], "values": {"formation_energy_eV_per_atom": 0.031, "energy_above_hull_meV_per_atom": 70, "cohesive_energy_eV_per_atom": 2.21, "band_gap_eV": 0.0, "states_at_fermi_level_per_eV_per_atom": 0.26, "unenhanced_sommerfeld_coefficient_mJ_per_K2_per_mol_of_atoms": 0.61, "density_g_per_cm3": 8.29, "volume_Å3_per_atom": 16.12, "magnetic_order": "none", "dimensions_of_bonding": 3, "is_polar": true, "nearest_neighbours_Å": {"Zn–Ga": 2.48, "Zn–Zn": 2.65, "Ag–Zn": 2.73, "Ag–Ga": 2.81}, "neighbours": {"Ag1": "6 Ga (3 at 2.81 and 3 at 2.82 Å) and 6 Ag at 2.90 Å [anticuboctahedron]", "Ag2 and Ag3": "6 Zn at 2.73 to 2.74 Å and 6 Ag at 2.90 Å [anticuboctahedron]", "Zn1 and Zn4": "9 Zn at 2.65 to 2.90 Å and 3 Ag at 2.74 Å [anticuboctahedron]", "Zn2": "3 Ga at 2.72 Å, 3 Ag at 2.74 Å and 6 Zn at 2.90 Å [anticuboctahedron]", "Zn3": "1 Ga at 2.48 Å, 3 Ag at 2.73 Å and 6 Zn at 2.90 Å", "Ga1": "1 Zn at 2.48 Å, 3 Ag at 2.82 Å and 6 Ga at 2.90 Å", "Ga2": "3 Zn at 2.72 Å, 3 Ag at 2.81 Å and 6 Ga at 2.90 Å [anticuboctahedron]"}, "lowest_mixture_of_other_formulas": [{"formula": "Ag6Zn7", "space_group": "R-3m", "share_of_atoms": 0.578, "formation_energy_eV_per_atom": -0.052, "structure_is_from": "Alexandria"}, {"formula": "Ga", "share_of_atoms": 0.222}, {"formula": "AgZn2", "space_group": "Fd-3m", "share_of_atoms": 0.2, "formation_energy_eV_per_atom": -0.048, "structure_is_by_analogy": true}], "energy_above_that_mixture_meV_per_atom": 70}, "structure": {"cell": {"a": 2.904, "c": 19.862}, "sites": [["Ag", "1a", 0, 0, 0], ["Ag", "1a", 0, 0, 0.3476], ["Ag", "1b", "1/3", "2/3", 0.6697], ["Zn", "1a", 0, 0, 0.5604], ["Zn", "1a", 0, 0, 0.7786], ["Zn", "1b", "1/3", "2/3", 0.2389], ["Zn", "1b", "1/3", "2/3", 0.4569], ["Ga", "1b", "1/3", "2/3", 0.1138], ["Ga", "1b", "1/3", "2/3", 0.8864]], "relaxed_in": "r²SCAN", "before_relaxation": {"source": "a calculated one from the Alexandria database", "space_group": "P3m1", "cell": {"a": 2.938, "c": 20.309}, "sites": [["Ag", "1a", 0, 0, 0], ["Ag", "1a", 0, 0, 0.3473], ["Ag", "1b", "1/3", "2/3", 0.6713], ["Zn", "1a", 0, 0, 0.5627], ["Zn", "1a", 0, 0, 0.7798], ["Zn", "1b", "1/3", "2/3", 0.2387], ["Zn", "1b", "1/3", "2/3", 0.4562], ["Ga", "1b", "1/3", "2/3", 0.1137], ["Ga", "1b", "1/3", "2/3", 0.8869]]}}, "notes_on_the_results": {"notes": ["No lower state came from starting with parallel spins."]}, "run_times": {"relaxation_and_ground_state": ["The learned potential PET-MAD, first guess at the structure, which DFT may not use (9 atoms): 11 s on 4 vCPUs (AMD EPYC).", "r²SCAN single point, 5 runs (9 atoms): from 12 s (288 k-points, light settings) to 24 s (867 k-points) on 4 vCPUs, summing to 93 s.", "r²SCAN relaxation (9 atoms, 338 k-points, 4 steps): 8 s on 16 vCPUs (AMD EPYC).", "r²SCAN single point with band energies (9 atoms, 392 k-points, bands at 182 k-points): 12 s on 16 vCPUs (AMD EPYC).", "Together these used 12 vCPU-minutes."]}}